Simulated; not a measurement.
{"material": "amorphous SiO₂/largely crystalline HfO₂ with an oxide layer of 50% Ge and 50% In", "family": "dipole layers between amorphous silica and largely crystalline hafnia", "design": {"dopant": "In", "codopant": "Ge", "share": 50}, "added_cations_1e14_per_cm2": {"Ge": 3.63, "In": 3.63}, "method": "Learned potentials made this structure. NEP89 quenched the two films, and PET-MAD relaxed them, and then, with every mass set to 25 u, melted the middle of the stack at 5000 K, held it at 3200 K for 4.5 ps, cooled it to 1400 K in 9 ps and then to 100 K, and relaxed it. r²SCAN at 500 eV (PAW, Γ point, dipole correction) then relaxed it for up to 12 steps, towards 0.12 eV/Å. Atoms tagged 0 stayed where the potentials put them, and those tagged 2 moved as one body. The undoped stacks' and crystalline oxides' values were calculated beforehand in the DFT code, with the same PAW files. A threshold shift is the vacuum step of a blank, which is the same stack with a layer of HfO₂, less this stack's.", "check_against_measurements": "This method missed its check: for six elements, differences between mean shifts were 0.32 V off, where 0.25 was allowed and predicting no change gives 0.44. That supports a large change's direction, and not its size. The other quantities are unchecked. No measured shift was compared for Ge. No measured shift was compared for In.", "limits": "There is no silicon channel, gate metal or fixed charge, and the layer was put at the interface by hand. The potentials have no explicit long-range electrostatics. PET-MAD's energies favour large dipoles more than r²SCAN's do, so it probably exaggerates differences between layers. The slab's free faces can set its gap. The melt's height is fixed by an assumed volume for each oxide, which the added thickness mostly repeats.", "note": "This is one small glass. Its step scatters from glass to glass by 0.6 to 1.2 V, depending on the layer, so only the mean of many is a prediction. A state's shares are as the DFT code divides it among the atoms, and another division would give other shares.", "zero_of_the_shifts": "The blank only adds HfO₂ to HfO₂, which should shift nothing, yet its vacuum step lies 0.26 ± 0.05 V from that of the stack with no layer, for an unknown cause. So the zero of these shifts is unsure by about that much, and those from the blank were mostly more negative than the measured ones. This layer's mean shift is negative from the blank and positive from the stack with no layer, so the calculation doesn't show which way it moves a threshold.", "threshold_shift_of_all_cells_V": {"mean": -0.031, "standard_error": 0.067, "cells": 126, "mean_from_the_stack_with_no_layer": 0.234}, "r2SCAN": {"vacuum_step_hafnia_less_silica_eV": -1.491, "slab_gap_eV": 3.505, "highest_filled_state_shares": {"Si": 0.0, "O": 0.92, "Hf": 0.03, "In": 0.04, "Ge": 0.0}, "lowest_empty_state_shares": {"Si": 0.01, "O": 0.57, "Hf": 0.08, "In": 0.24, "Ge": 0.09}, "threshold_shift_V": -0.362, "largest_force_left_eV_per_angstrom": 0.085, "dopants": {"Ge": {"effective_coordination_number": 3.94, "oxygen_bond_angstrom": 1.751, "share_of_its_oxygens_on_Si": 0.07, "share_of_its_oxygens_on_Hf": 0.57}, "In": {"effective_coordination_number": 4.66, "oxygen_bond_angstrom": 2.119, "share_of_its_oxygens_on_Si": 0.25, "share_of_its_oxygens_on_Hf": 0.62}}, "Si_O_Si_bridges": 46, "oxygens_on_one_Si": 4, "O_O_bonds": 0}, "structure_from_the_learned_potentials": {"cell_angstrom": [10.5, 10.5, 29.0], "elements": "Si Si Si O O O O O Si O O O O O O O O O Si O Si O O O Si O O O O O Si O Si O O Si Si O Si Si Si O O O Si O O O Si O O Si O Si Si O O O O O O O O Si O O O Si Si O Si Si Hf O O Hf Hf O Hf O O O O O O Hf O Hf O Hf Hf O O Hf Hf O O O O Hf O O Hf O O O O Hf Hf Hf O Hf O O O O O Hf O O O O O Hf O Hf Hf O Hf O O O Hf O Hf O O O O O Hf O O O O O In O O Ge O O In O In Ge O O O In Ge O Ge O O O", "tags": "1010001100100101101101001010101101011000111101100110110100011001010110001221222122211212222212121222111211211122111121211121212211112222212111211111111111111111111111", "positions_angstrom": [[4.533, 8.336, 11.435], [5.356, 6.507, 5.866], [5.53, 1.638, 9.181], [4.18, 5.397, 5.705], [1.628, 4.806, 5.633], [1.114, 8.47, 7.8], [4.865, 2.62, 10.261], [5.161, 4.19, 12.333], [8.049, 5.33, 6.077], [6.78, 2.412, 8.53], [9.292, 1.446, 13.14], [6.089, 2.103, 6.014], [2.906, 4.525, 7.929], [3.684, 2.018, 12.487], [0.042, 10.028, 6.001], [1.242, 2.691, 12.95], [4.794, 6.894, 12.165], [6.75, 5.894, 5.272], [2.879, 5.604, 9.133], [5.448, 9.491, 12.101], [1.043, 8.726, 6.207], [5.139, 8.13, 9.911], [2.514, 9.02, 5.648], [9.442, 9.755, 8.334], [0.574, 1.625, 9.687], [4.476, 9.098, 7.552], [2.96, 8.768, 11.632], [7.927, 3.803, 6.586], [2.158, 0.228, 13.437], [8.487, 1.21, 6.783], [0.253, 4.662, 10.36], [1.796, 1.153, 10.772], [0.017, 8.71, 8.957], [0.145, 4.92, 11.973], [3.513, 2.834, 5.992], [2.155, 1.526, 12.386], [9.462, 0.354, 11.947], [0.571, 7.324, 5.547], [4.574, 1.642, 6.365], [4.758, 7.742, 8.386], [5.013, 2.635, 11.871], [9.775, 1.05, 10.482], [6.088, 0.341, 9.971], [6.228, 1.597, 12.288], [0.358, 5.767, 5.986], [0.677, 3.22, 9.831], [0.927, 8.992, 10.212], [5.62, 6.753, 7.448], [9.351, 6.058, 8.512], [1.442, 5.679, 9.899], [9.291, 4.962, 9.699], [4.083, 9.208, 5.971], [3.962, 5.232, 10.274], [1.237, 5.805, 12.867], [9.804, 0.37, 7.205], [9.59, 7.436, 9.293], [4.896, 7.964, 5.246], [0.142, 5.61, 7.607], [4.504, 1.344, 7.97], [7.994, 10.168, 11.752], [2.759, 5.339, 12.614], [0.369, 1.413, 7.91], [4.37, 0.25, 5.547], [4.191, 5.421, 11.865], [9.456, 5.36, 5.251], [1.002, 7.365, 12.521], [3.315, 7.041, 8.552], [1.302, 8.777, 11.766], [6.462, 0.12, 11.546], [8.207, 6.273, 7.398], [3.06, 4.377, 6.306], [7.349, 2.369, 6.994], [6.347, 7.807, 18.475], [9.874, 5.21, 23.697], [6.377, 8.017, 23.753], [8.136, 10.461, 19.55], [1.127, 9.168, 23.322], [9.876, 10.46, 23.698], [8.124, 3.918, 23.326], [5.034, 6.038, 17.913], [1.126, 7.698, 21.931], [1.124, 5.174, 21.739], [2.874, 5.211, 23.693], [9.759, 4.014, 19.183], [4.564, 0.928, 17.962], [2.876, 1.335, 22.223], [9.988, 9.544, 18.766], [8.127, 9.167, 23.326], [6.372, 2.768, 23.754], [6.374, 1.331, 22.228], [1.125, 3.918, 23.321], [8.123, 2.447, 21.94], [6.616, 3.896, 19.711], [2.876, 6.585, 22.223], [8.178, 5.193, 19.507], [4.634, 10.424, 21.74], [6.278, 1.12, 19.978], [2.876, 8.021, 23.748], [4.631, 5.175, 21.741], [4.626, 3.918, 23.324], [1.551, 3.852, 18.178], [2.924, 5.897, 20.03], [1.078, 0.025, 19.659], [8.126, 7.698, 21.937], [6.294, 9.116, 19.984], [8.261, 1.638, 18.416], [8.124, 5.171, 21.743], [1.488, 5.101, 16.329], [5.924, 9.975, 16.232], [2.942, 2.288, 17.692], [4.628, 7.699, 21.935], [9.873, 1.332, 22.226], [2.562, 9.168, 19.24], [2.902, 1.128, 20.06], [7.155, 9.932, 14.752], [6.361, 6.408, 20.071], [8.125, 10.422, 21.744], [6.315, 2.325, 18.266], [6.375, 5.208, 23.7], [9.597, 1.226, 16.098], [1.091, 1.315, 18.069], [7.408, 9.591, 17.811], [1.124, 10.424, 21.739], [9.994, 2.549, 17.737], [9.878, 8.02, 23.749], [4.505, 10.207, 19.58], [4.629, 9.168, 23.324], [1.123, 2.447, 21.932], [1.0, 5.341, 19.536], [0.847, 5.357, 14.374], [2.69, 1.64, 15.856], [9.857, 6.364, 20.142], [6.377, 6.582, 22.227], [4.626, 2.449, 21.934], [9.875, 6.583, 22.225], [6.376, 10.458, 23.702], [2.877, 10.461, 23.692], [9.88, 1.079, 20.218], [2.873, 2.771, 23.747], [4.448, 3.389, 18.562], [4.812, 4.993, 19.68], [4.684, 8.815, 17.911], [9.876, 2.77, 23.751], [1.223, 6.463, 17.796], [8.06, 3.354, 14.452], [0.103, 9.758, 12.366], [10.053, 9.828, 16.682], [8.372, 5.811, 15.289], [10.465, 3.727, 16.133], [7.391, 4.43, 15.666], [4.179, 9.764, 15.286], [7.573, 3.901, 17.324], [10.181, 3.291, 14.035], [8.064, 6.647, 18.013], [2.704, 8.136, 17.39], [2.669, 0.07, 15.115], [5.717, 4.886, 15.311], [3.168, 6.624, 15.941], [6.496, 7.796, 16.286], [7.896, 1.279, 14.761], [4.455, 5.477, 16.332], [9.588, 8.074, 15.871], [8.167, 7.236, 16.261], [3.271, 4.128, 16.347], [1.622, 9.504, 16.144], [6.402, 1.522, 16.343]]}, "structure_after_r2SCAN": {"cell_angstrom": [10.5, 10.5, 29.0], "elements": "Si Si Si O O O O O Si O O O O O O O O O Si O Si O O O Si O O O O O Si O Si O O Si Si O Si Si Si O O O Si O O O Si O O Si O Si Si O O O O O O O O Si O O O Si Si O Si Si Hf O O Hf Hf O Hf O O O O O O Hf O Hf O Hf Hf O O Hf Hf O O O O Hf O O Hf O O O O Hf Hf Hf O Hf O O O O O Hf O O O O O Hf O Hf Hf O Hf O O O Hf O Hf O O O O O Hf O O O O O In O O Ge O O In O In Ge O O O In Ge O Ge O O O", "tags": "1010001100100101101101001010101101011000111101100110110100011001010110001221222122211212222212121222111211211122111121211121212211112222212111211111111111111111111111", "positions_angstrom": [[4.547, 8.318, 11.417], [5.356, 6.507, 5.866], [5.526, 1.642, 9.171], [4.18, 5.397, 5.705], [1.628, 4.806, 5.633], [1.114, 8.47, 7.8], [4.865, 2.625, 10.247], [5.16, 4.184, 12.313], [8.049, 5.33, 6.077], [6.78, 2.412, 8.53], [9.282, 1.485, 12.97], [6.089, 2.103, 6.014], [2.906, 4.525, 7.929], [3.71, 1.98, 12.456], [0.042, 10.028, 6.001], [1.253, 2.698, 12.792], [4.811, 6.885, 12.16], [6.75, 5.894, 5.272], [2.889, 5.603, 9.127], [5.447, 9.483, 12.082], [1.043, 8.726, 6.207], [5.172, 8.104, 9.902], [2.514, 9.02, 5.648], [9.442, 9.755, 8.334], [0.603, 1.636, 9.614], [4.476, 9.098, 7.552], [2.98, 8.747, 11.571], [7.927, 3.803, 6.586], [2.104, 0.19, 13.2], [8.487, 1.21, 6.783], [0.256, 4.654, 10.299], [1.862, 1.173, 10.631], [0.017, 8.71, 8.957], [0.127, 4.918, 11.903], [3.513, 2.834, 5.992], [2.174, 1.543, 12.235], [9.454, 0.345, 11.836], [0.571, 7.324, 5.547], [4.574, 1.642, 6.365], [4.758, 7.742, 8.386], [5.023, 2.634, 11.849], [9.815, 1.042, 10.396], [6.042, 0.329, 9.95], [6.251, 1.594, 12.26], [0.358, 5.767, 5.986], [0.69, 3.228, 9.763], [0.956, 9.041, 10.172], [5.62, 6.753, 7.448], [9.351, 6.058, 8.512], [1.449, 5.683, 9.882], [9.278, 4.942, 9.668], [4.083, 9.208, 5.971], [3.984, 5.228, 10.251], [1.229, 5.837, 12.753], [9.804, 0.37, 7.205], [9.607, 7.428, 9.304], [4.896, 7.964, 5.246], [0.142, 5.61, 7.607], [4.504, 1.344, 7.97], [7.991, 10.163, 11.63], [2.751, 5.342, 12.555], [0.369, 1.413, 7.91], [4.37, 0.25, 5.547], [4.202, 5.42, 11.842], [9.456, 5.36, 5.251], [1.0, 7.387, 12.421], [3.315, 7.041, 8.552], [1.32, 8.819, 11.726], [6.453, 0.101, 11.51], [8.207, 6.273, 7.398], [3.06, 4.377, 6.306], [7.349, 2.369, 6.994], [6.251, 7.886, 18.151], [9.772, 5.31, 23.362], [6.276, 8.117, 23.418], [8.023, 10.538, 19.232], [1.026, 9.268, 22.986], [9.774, 10.56, 23.363], [8.023, 4.017, 22.991], [4.958, 6.094, 17.587], [1.024, 7.798, 21.596], [1.023, 5.274, 21.404], [2.773, 5.31, 23.358], [9.667, 4.129, 18.852], [4.505, 0.98, 17.634], [2.774, 1.434, 21.888], [9.868, 9.635, 18.441], [8.026, 9.267, 22.991], [6.271, 2.867, 23.418], [6.273, 1.431, 21.893], [1.024, 4.018, 22.986], [8.022, 2.546, 21.604], [6.531, 4.007, 19.37], [2.775, 6.684, 21.888], [8.092, 5.302, 19.158], [4.533, 10.523, 21.405], [6.167, 1.214, 19.661], [2.775, 8.12, 23.413], [4.53, 5.274, 21.406], [4.525, 4.018, 22.988], [1.52, 3.932, 17.965], [2.84, 6.029, 19.713], [0.969, 0.087, 19.328], [8.025, 7.797, 21.602], [6.215, 9.201, 19.671], [8.128, 1.712, 18.118], [8.023, 5.271, 21.408], [1.44, 5.128, 16.125], [5.829, 10.07, 15.934], [2.857, 2.327, 17.451], [4.527, 7.798, 21.6], [9.772, 1.432, 21.891], [2.466, 9.25, 18.945], [2.799, 1.233, 19.697], [7.055, 10.037, 14.456], [6.262, 6.506, 19.744], [8.024, 10.522, 21.408], [6.217, 2.434, 17.948], [6.274, 5.308, 23.365], [9.463, 1.328, 15.823], [0.991, 1.377, 17.752], [7.295, 9.681, 17.494], [1.023, 10.523, 21.404], [9.87, 2.583, 17.487], [9.777, 8.119, 23.414], [4.42, 10.284, 19.264], [4.528, 9.268, 22.989], [1.022, 2.547, 21.597], [0.908, 5.442, 19.244], [0.782, 5.412, 14.235], [2.615, 1.667, 15.605], [9.752, 6.474, 19.811], [6.276, 6.681, 21.892], [4.525, 2.548, 21.599], [9.774, 6.683, 21.89], [6.275, 10.558, 23.367], [2.776, 10.56, 23.357], [9.788, 1.193, 19.873], [2.772, 2.87, 23.412], [4.347, 3.448, 18.309], [4.721, 5.08, 19.36], [4.574, 8.872, 17.632], [9.775, 2.869, 23.415], [1.128, 6.552, 17.515], [8.017, 3.463, 14.143], [0.043, 9.73, 12.294], [9.944, 9.922, 16.346], [8.27, 5.927, 14.944], [10.418, 3.76, 15.913], [7.33, 4.532, 15.346], [4.088, 9.772, 15.018], [7.51, 3.989, 17.002], [10.153, 3.321, 13.826], [7.972, 6.754, 17.662], [2.608, 8.172, 17.115], [2.589, 0.093, 14.89], [5.642, 4.936, 15.002], [3.083, 6.665, 15.66], [6.374, 7.891, 15.964], [7.756, 1.408, 14.454], [4.377, 5.52, 16.013], [9.46, 8.199, 15.504], [8.05, 7.351, 15.902], [3.221, 4.154, 16.078], [1.519, 9.546, 15.886], [6.285, 1.644, 16.02]]}, "run_times": ["melt and quench of 2 cells with the learned potential PET-MAD, 64 runs (166 atoms): 2,093 to 8,731 s each on 4 vCPUs (AMD EPYC, Intel Xeon).", "r²SCAN relaxation, 128 runs (166 atoms): 123 to 1,197 s each on 16 vCPUs (AMD EPYC, Intel Xeon).", "HSE06 single point, 4 runs (166 atoms): 577 to 977 s each on 16 vCPUs (AMD EPYC, Intel Xeon)."]}